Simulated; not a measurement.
{"formula": "Pb4O2(SO4)(OH)2", "space_group": "P-1", "property": "large polarons", "method": {"name": "r²SCAN+rVV10, by Fröhlich's model and Feynman's solution of it, from the band masses, the Born charges and the vibrations at Γ, with the response to a field in r²SCAN", "program": "dft", "known_error": "In our tests on six simple semiconductors and halides, the electrons' coupling lay within 20% of the value that follows from measurements in five (listed by Devreese, arXiv:cond-mat/0004497) and was half of it in CuCl (whose measured phonon we took from memory), and holes, edges of d or f bands and compounds of Pb, Bi or Po weren't tested."}, "notes": ["Spin–orbit coupling is left out. Where an edge is made of the levels of Pb, other than s levels, it can change that carrier's mass severalfold, and the other values change with the mass.", "Masses are in electron masses, at the polar phonons' energy from each band edge, and α is the Fröhlich coupling. The model leaves out short-range forces, which can trap a carrier whatever its α.", "Here k is in the reciprocal vectors of the cell that is given.", "The remaining notes are on the crystal's structure and ground state.", "The gap in r²SCAN+rVV10 is typically 20 to 30% too narrow, by our tests."], "caution": "Some of these results are doubtful; see the notes after them.", "values": {"electron_frohlich_coupling": 3.63, "electron_polaron_binding_meV": 137, "electron_polaron_mass_m_e": 2.1, "hole_frohlich_coupling": 6.83, "hole_polaron_binding_meV": null, "hole_polaron_mass_m_e": null, "mean_longitudinal_polar_phonon_meV": 36}, "structure": {"cell": {"a": 6.315, "b": 7.399, "c": 10.263, "alpha": 74.94, "beta": 79.34, "gamma": 87.71}, "sites": [["Pb", "2i", 0.1775, 0.0034, 0.1804], ["Pb", "2i", 0.2305, 0.4896, 0.1768], ["Pb", "2i", 0.2297, 0.6136, 0.5327], ["Pb", "2i", 0.2476, 0.117, 0.5059], ["H", "2i", 0.1339, 0.7127, 0.8367], ["H", "2i", 0.4585, 0.8387, 0.788], ["S", "2i", 0.2956, 0.2329, 0.8258], ["O", "2i", 0.041, 0.7446, 0.7692], ["O", "2i", 0.113, 0.8986, 0.414], ["O", "2i", 0.125, 0.3051, 0.7414], ["O", "2i", 0.1399, 0.4171, 0.407], ["O", "2i", 0.2639, 0.3135, 0.9453], ["O", "2i", 0.2785, 0.0262, 0.8693], ["O", "2i", 0.3998, 0.2025, 0.2475], ["O", "2i", 0.4901, 0.7092, 0.2617]], "relaxed_in": "r²SCAN+rVV10", "starting_structure": "a calculated one from the Materials Project"}, "ground_state": {"method": "r²SCAN+rVV10", "program": "dft", "energy_above_hull_meV_per_atom": 0, "magnetic_order": "none"}, "notes_on_the_results": {"notes": ["ε∞ is 4.04 and ε₀ is 15.9, and 1/ε∞ − 1/ε₀, as a mean over directions, is 0.182. The longitudinal polar modes that screen most lie between 14 and 87 meV. One mean stands for them only roughly.", "Electrons, at the zone-boundary point k = (0.5, 0, 0): the conductivity mass is 0.87, and α uses ⟨√m⟩² = 0.91. Summed over the polar modes, α is 3.63, and with a mean phonon of 36 meV the length √(ħ/2mω) is 10.8 Å. The polaron is bound by 137 meV, and its mass is 2.1.", "Holes, at Γ: the conductivity mass is 1.9, and α uses ⟨√m⟩² = 3.2. Summed over the polar modes, α is 6.83, and with a mean phonon of 36 meV the length √(ħ/2mω) is 5.7 Å. The polaron is bound by 286 meV, and its mass is 300. With the band's anisotropy, the coupling is taken to add to the polaron's mass as α = 10.67 would in a round band. By direction and band, the masses run from about 0.74 to 41 or more, so one mass stands for them only roughly. The polaron's binding and mass count as no value, since so strongly coupled a carrier may well trap itself and hop, which a large polaron's model doesn't describe."]}, "run_times": {"this_property": ["r²SCAN+rVV10 finite-difference Γ-point phonons with their ground state (30 atoms, 24 k-points): 13 min on 16 vCPUs (Intel Xeon).", "r²SCAN DFPT permittivity and Born charges with their ground state (30 atoms, 24 k-points, further k-points of its own for the field's response): 56 s on 16 vCPUs (Intel Xeon).", "r²SCAN+rVV10 single point with band energies, 4 runs (30 atoms, 24 k-points): from 12 s (bands at 15 k-points) to 41 s (bands at 189 k-points) on 16 vCPUs, summing to 95 s.", "Together these used 4.0 vCPU-hours."]}}